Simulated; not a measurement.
{"series": "A free film of a compound in the phase polar orthorhombic (Pca2₁) with (111) faces, 2 layers of cations thick, at its crystal's own lattice, with 4 × (H2O taken up) on each face of the cell", "what_changes": "the compound", "about": "These values are gathered from the members' own records, and the series may have further members that aren't given here. A pair of members is compared in the methods that have both. The methods disagree on it if two put it in opposite orders, each by more than any stated margin, and it's otherwise too close to tell if one is within that margin. Signs are counted likewise. A percentage is null where the mean size is within the margin. Agreement between methods doesn't show that they're right.", "quantities": [{"quantity": "the film's energy over the compound's usual crystal, against free H2O at 0 K, in meV per cation", "methods_and_checks": ["Single points, in VASP unless another code is named, on r²SCAN+rVV10 structures that the learned potential PET-MAD searched, at 0 K with static nuclei. One-shot HSE06 is HSE06's energy and levels on r²SCAN+rVV10's orbitals, without self-consistency. r²SCAN+rVV10's adsorption energies of water, with no vibrations, against 10 heats measured on oxides' powders: 39% off on average (our mark is 25%), and 10 are too large in size; the changes between them are 59% off (mark 50%), and 26 of 33 go the right way. This missed our marks. r²SCAN+rVV10's adsorption energies of water and ammonia, with no vibrations, against 6 from thermal desorption off single faces of TiO2 and MgO: 24% off on average (our mark is 25%), and 5 are too large in size; the changes between them are 40% off (mark 50%), and 6 of 6 go the right way. This met our marks. r²SCAN+rVV10's surface energies with water, against 7 measured on powders: 62% off on average (our mark is 25%), and 0 are too large in size; the changes between them are 92% off (mark 50%), and 13 of 17 go the right way. This missed our marks. A search with twice the effort, from another seed, found a lower form, by over 0.02 J/m², in 3 of 34 films with an ending or moved ions that keep their phase. The largest gain was 0.09 J/m², or 8% of their mean surface energy. The records give the forms so found, but a film with no such start may have missed as much."], "members": [{"member": "HfO2", "note": "Its faces have over 11 μC/cm² of uncancelled charge. Its polar shift is only rough, and can be off by up to 40% of the crystal's. It's taken from its middle cations' bonded anions alone, as the film is too thin or too rearranged for their whole cages. Some of its molecules are on no cation, and its levels depend on how those are turned, so they aren't compared.", "r²SCAN+rVV10": -141.6, "r²SCAN": -149.3, "PBEsol": -194.2, "LDA": -433.9, "one-shot HSE06": -55.1, "HSE06": -60.2}, {"member": "ZrO2", "note": "Its faces have over 11 μC/cm² of uncancelled charge. Its polar shift is only rough, and can be off by up to 40% of the crystal's. It's taken from its middle cations' bonded anions alone, as the film is too thin or too rearranged for their whole cages. Some of its molecules are on no cation, and its levels depend on how those are turned, so they aren't compared.", "r²SCAN+rVV10": -163.3, "r²SCAN": -167.8, "PBEsol": -203.3, "LDA": -437.7, "one-shot HSE06": -70.5, "HSE06": -74.7}, {"member": "Hf0.5Zr0.5O2", "note": "Its faces have over 11 μC/cm² of uncancelled charge. Its polar shift is only rough, and can be off by up to 40% of the crystal's. It's taken from its middle cations' bonded anions alone, as the film is too thin or too rearranged for their whole cages. Some of its molecules are on no cation, and its levels depend on how those are turned, so they aren't compared.", "r²SCAN+rVV10": -154.0, "r²SCAN": -160.1, "PBEsol": -200.8, "LDA": -437.6, "one-shot HSE06": -63.1, "HSE06": -68.2}], "agreement": {"margin": 3.0, "all methods": {"on_each_member's_sign": {"agree": 3, "disagree": 0}, "on_each_pair's_order": {"agree": 2, "disagree": 0, "too_close_to_tell": 1}}, "r²SCAN against r²SCAN+rVV10": {"on_each_member's_sign": {"agree": 3, "disagree": 0}, "on_each_pair's_order": {"agree": 3, "disagree": 0}, "mean_difference": -6.1, "mean_absolute_difference_as_percent_of_the_mean_size": 4.0, "mean_absolute_difference_in_changes_between_members_as_percent_of_their_mean_size": 14.7}, "PBEsol against r²SCAN+rVV10": {"on_each_member's_sign": {"agree": 3, "disagree": 0}, "on_each_pair's_order": {"agree": 2, "disagree": 0, "too_close_to_tell": 1}, "mean_difference": -46.5, "mean_absolute_difference_as_percent_of_the_mean_size": 30.4, "mean_absolute_difference_in_changes_between_members_as_percent_of_their_mean_size": 58.1}, "LDA against r²SCAN+rVV10": {"on_each_member's_sign": {"agree": 3, "disagree": 0}, "on_each_pair's_order": {"agree": 2, "disagree": 0, "too_close_to_tell": 1}, "mean_difference": -283.0, "mean_absolute_difference_as_percent_of_the_mean_size": 185.3, "mean_absolute_difference_in_changes_between_members_as_percent_of_their_mean_size": 82.5}, "one-shot HSE06 against r²SCAN+rVV10": {"on_each_member's_sign": {"agree": 3, "disagree": 0}, "on_each_pair's_order": {"agree": 3, "disagree": 0}, "mean_difference": 90.1, "mean_absolute_difference_as_percent_of_the_mean_size": 58.9, "mean_absolute_difference_in_changes_between_members_as_percent_of_their_mean_size": 29.0}, "HSE06 against r²SCAN+rVV10": {"on_each_member's_sign": {"agree": 3, "disagree": 0}, "on_each_pair's_order": {"agree": 3, "disagree": 0}, "mean_difference": 85.3, "mean_absolute_difference_as_percent_of_the_mean_size": 55.7, "mean_absolute_difference_in_changes_between_members_as_percent_of_their_mean_size": 33.2}}}, {"quantity": "the energy of the change from the bare film, against free H2O at 0 K, in eV for each (H2O taken up)", "methods_and_checks": ["Single points, in VASP unless another code is named, on r²SCAN+rVV10 structures that the learned potential PET-MAD searched, at 0 K with static nuclei. One-shot HSE06 is HSE06's energy and levels on r²SCAN+rVV10's orbitals, without self-consistency. r²SCAN+rVV10's adsorption energies of water, with no vibrations, against 10 heats measured on oxides' powders: 39% off on average (our mark is 25%), and 10 are too large in size; the changes between them are 59% off (mark 50%), and 26 of 33 go the right way. This missed our marks. r²SCAN+rVV10's adsorption energies of water and ammonia, with no vibrations, against 6 from thermal desorption off single faces of TiO2 and MgO: 24% off on average (our mark is 25%), and 5 are too large in size; the changes between them are 40% off (mark 50%), and 6 of 6 go the right way. This met our marks. r²SCAN+rVV10's surface energies with water, against 7 measured on powders: 62% off on average (our mark is 25%), and 0 are too large in size; the changes between them are 92% off (mark 50%), and 13 of 17 go the right way. This missed our marks. A search with twice the effort, from another seed, found a lower form, by over 0.02 J/m², in 3 of 34 films with an ending or moved ions that keep their phase. The largest gain was 0.09 J/m², or 8% of their mean surface energy. The records give the forms so found, but a film with no such start may have missed as much."], "members": [{"member": "HfO2", "note": "Its faces have over 11 μC/cm² of uncancelled charge. Its polar shift is only rough, and can be off by up to 40% of the crystal's. It's taken from its middle cations' bonded anions alone, as the film is too thin or too rearranged for their whole cages. Some of its molecules are on no cation, and its levels depend on how those are turned, so they aren't compared.", "r²SCAN+rVV10": -1.31, "r²SCAN": -1.166, "PBEsol": -1.154, "LDA": -1.552, "one-shot HSE06": -0.989, "HSE06": -0.991}, {"member": "ZrO2", "note": "Its faces have over 11 μC/cm² of uncancelled charge. Its polar shift is only rough, and can be off by up to 40% of the crystal's. It's taken from its middle cations' bonded anions alone, as the film is too thin or too rearranged for their whole cages. Some of its molecules are on no cation, and its levels depend on how those are turned, so they aren't compared.", "r²SCAN+rVV10": -1.235, "r²SCAN": -1.096, "PBEsol": -1.091, "LDA": -1.484, "one-shot HSE06": -0.941, "HSE06": -0.945}, {"member": "Hf0.5Zr0.5O2", "note": "Its faces have over 11 μC/cm² of uncancelled charge. Its polar shift is only rough, and can be off by up to 40% of the crystal's. It's taken from its middle cations' bonded anions alone, as the film is too thin or too rearranged for their whole cages. Some of its molecules are on no cation, and its levels depend on how those are turned, so they aren't compared.", "r²SCAN+rVV10": -1.276, "r²SCAN": -1.135, "PBEsol": -1.132, "LDA": -1.525, "one-shot HSE06": -0.971, "HSE06": -0.974}], "agreement": {"margin": 0.03, "all methods": {"on_each_member's_sign": {"agree": 3, "disagree": 0}, "on_each_pair's_order": {"agree": 1, "disagree": 0, "too_close_to_tell": 2}}, "r²SCAN against r²SCAN+rVV10": {"on_each_member's_sign": {"agree": 3, "disagree": 0}, "on_each_pair's_order": {"agree": 3, "disagree": 0}, "mean_difference": 0.141, "mean_absolute_difference_as_percent_of_the_mean_size": 11.1, "mean_absolute_difference_in_changes_between_members_as_percent_of_their_mean_size": 6.7}, "PBEsol against r²SCAN+rVV10": {"on_each_member's_sign": {"agree": 3, "disagree": 0}, "on_each_pair's_order": {"agree": 2, "disagree": 0, "too_close_to_tell": 1}, "mean_difference": 0.148, "mean_absolute_difference_as_percent_of_the_mean_size": 11.6, "mean_absolute_difference_in_changes_between_members_as_percent_of_their_mean_size": 16.0}, "LDA against r²SCAN+rVV10": {"on_each_member's_sign": {"agree": 3, "disagree": 0}, "on_each_pair's_order": {"agree": 2, "disagree": 0, "too_close_to_tell": 1}, "mean_difference": -0.247, "mean_absolute_difference_as_percent_of_the_mean_size": 19.4, "mean_absolute_difference_in_changes_between_members_as_percent_of_their_mean_size": 9.3}, "one-shot HSE06 against r²SCAN+rVV10": {"on_each_member's_sign": {"agree": 3, "disagree": 0}, "on_each_pair's_order": {"agree": 1, "disagree": 0, "too_close_to_tell": 2}, "mean_difference": 0.307, "mean_absolute_difference_as_percent_of_the_mean_size": 24.1, "mean_absolute_difference_in_changes_between_members_as_percent_of_their_mean_size": 36.0}, "HSE06 against r²SCAN+rVV10": {"on_each_member's_sign": {"agree": 3, "disagree": 0}, "on_each_pair's_order": {"agree": 1, "disagree": 0, "too_close_to_tell": 2}, "mean_difference": 0.304, "mean_absolute_difference_as_percent_of_the_mean_size": 23.8, "mean_absolute_difference_in_changes_between_members_as_percent_of_their_mean_size": 38.7}}}, {"quantity": "the polar shift in the film's middle, as a percentage of the crystal's", "methods_and_checks": ["Single points, in VASP unless another code is named, on r²SCAN+rVV10 structures that the learned potential PET-MAD searched, at 0 K with static nuclei. One-shot HSE06 is HSE06's energy and levels on r²SCAN+rVV10's orbitals, without self-consistency. It hasn't been checked against measurements. A search with twice the effort, from another seed, found a lower form, by over 0.02 J/m², in 3 of 34 films with an ending or moved ions that keep their phase. The largest gain was 0.09 J/m², or 8% of their mean surface energy. The records give the forms so found, but a film with no such start may have missed as much. With hydrogen on the faces, the levels depend on which of several nearly tied arrangements is lowest. In 33 of our first 94 watered films with several forms, those within 0.1 eV of each other differed by over 0.5 eV in the vacuum's step, and by up to 1.9 eV, or 30% of an ionisation energy."], "members": [{"member": "HfO2", "note": "Its faces have over 11 μC/cm² of uncancelled charge. Its polar shift is only rough, and can be off by up to 40% of the crystal's. It's taken from its middle cations' bonded anions alone, as the film is too thin or too rearranged for their whole cages. Some of its molecules are on no cation, and its levels depend on how those are turned, so they aren't compared."}, {"member": "ZrO2", "note": "Its faces have over 11 μC/cm² of uncancelled charge. Its polar shift is only rough, and can be off by up to 40% of the crystal's. It's taken from its middle cations' bonded anions alone, as the film is too thin or too rearranged for their whole cages. Some of its molecules are on no cation, and its levels depend on how those are turned, so they aren't compared."}, {"member": "Hf0.5Zr0.5O2", "note": "Its faces have over 11 μC/cm² of uncancelled charge. Its polar shift is only rough, and can be off by up to 40% of the crystal's. It's taken from its middle cations' bonded anions alone, as the film is too thin or too rearranged for their whole cages. Some of its molecules are on no cation, and its levels depend on how those are turned, so they aren't compared."}]}]}